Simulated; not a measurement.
{"formula": "CdInAsS", "space_group": "R3m", "property": "electric field gradients and quadrupole couplings", "method": {"name": "r²SCAN+rVV10", "program": "dft", "known_error": "In our tests on 74 crystals, 83 quadrupole couplings of various elements lay typically 10% from the measured ones, and within 25% four times in five, though small ones can be far off."}, "notes": ["The gradients are for atoms at rest. Vzz is the tensor's principal value of largest size. A coupling is the size of eQVzz/h, for the isotope's tabulated quadrupole moment Q (Stone, IAEA, INDC(NDS)-0833, 2021).", "Spin–orbit coupling is left out, which can move the gradients at and beside In. In our tests it moved some heavy elements' by next to nothing, and Bi's in Bi₂Se₃ by over half."], "caution": "The crystal's structure or ground state is in some doubt; see the notes after the results.", "values": {"sites": {"Cd": {"Vzz_1e21_V_per_m2": -4.65, "asymmetry": 0.0}, "In": {"Vzz_1e21_V_per_m2": 8.39, "asymmetry": 0.0, "isotope": "115In", "quadrupole_coupling_size_MHz": 157, "highest_NQR_line_MHz": 26.1}, "As": {"Vzz_1e21_V_per_m2": -2.87, "asymmetry": 0.0, "Vzz_axis": "along c (towards a neighbouring Cd)", "isotope": "75As", "quadrupole_coupling_size_MHz": 21.6, "highest_NQR_line_MHz": 10.8}, "S": {"Vzz_1e21_V_per_m2": 1.61, "asymmetry": 0.0, "isotope": "33S", "quadrupole_coupling_size_MHz": 2.7, "highest_NQR_line_MHz": 1.35}}}, "structure": {"cell": {"a": 4.232, "c": 20.628}, "sites": [["Cd", "3a", 0, 0, 0], ["In", "3a", 0, 0, 0.4981], ["As", "3a", 0, 0, 0.8733], ["S", "3a", 0, 0, 0.3753]], "relaxed_in": "r²SCAN+rVV10", "starting_structure": "a calculated one, made by putting other elements into a structure from the Materials Project or the Crystallography Open Database and relaxing it with the learned potential PET-OMat"}, "ground_state": {"method": "r²SCAN+rVV10", "program": "dft", "energy_above_hull_meV_per_atom": 20, "magnetic_order": "none"}, "notes_on_the_results": {"notes": ["By Löwdin's projections, As's p orbital along the axis of Vzz holds 1.46 electrons, and the two across it 1.26 each on average. These counts move charge from anions to cations, so they compare only between sites with like neighbours, and to about 0.03 electron. In our tests such counts followed large changes of a gradient, but not always those of about 10%.", "The remaining notes are on the crystal's structure and ground state.", "At its size, the gap in r²SCAN+rVV10 is typically 20 to 40% too narrow, by our tests, and can be under half the real one."]}, "run_times": {"this_property": ["r²SCAN+rVV10 single point with electric field gradients (4 atoms, 392 k-points): 10 s on 4 vCPUs (AMD EPYC).", "r²SCAN+rVV10 single point (4 atoms, 392 k-points): 12 s on 4 vCPUs (AMD EPYC).", "Together these used 88 vCPU-seconds."]}}